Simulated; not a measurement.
{"formula": "InAl3Sb4", "space_group": "P-43m", "property": "vacancy", "of": {"defect": "Al vacancy", "charge": 0}, "method": {"name": "r²SCAN+rVV10 supercell, relaxed in a fixed cell", "program": "dft", "known_error": "In 25 pure metals the vacancy's energy was 0.3 eV from the measured one on average and up to 1.1 eV off, and five vacancies other than O's in compounds with a gap were 0.2 to 1.1 eV too low; no alloy or metallic compound was checked, and of magnetic compounds only two oxides, whose O vacancies were 0.3 and 0.9 eV too high."}, "notes": ["It is in a supercell of 64 atoms that repeats every 12.5 Å.", "In the compound the chemical potential of Al is at most its element's, and wherever it is lower, the vacancy costs less by as much.", "The search can miss a lower form, in which a neighbouring anion moves into the empty site. Our studies of charges, which also began from that form, put 8 of 47 such vacancies 0.3 to 1.2 eV lower when neutral.", "Only the neutral defect was calculated, though in a crystal with a gap a charged one may cost less.", "The values leave out spin–orbit coupling.", "The remaining notes are on the crystal's structure and ground state.", "Without spin–orbit coupling, a narrow gap in r²SCAN+rVV10 of a compound of Sb, Te, Hg or Tl can be too wide as well as too narrow.", "With spin–orbit coupling a gap in r²SCAN+rVV10 is usually too narrow, so it needn't be nearer the real one than the gap without."], "caution": "Some of these results are doubtful; see the notes after them.", "values": {"formation_energy_with_its_atom_put_in_its_element_eV": 2.96, "the_same_with_no_atom_moved_eV": 3.39, "element_as": "fcc Al (space group Fm-3m)", "change_of_net_moment_muB": null}, "structure": {"cell": {"a": 6.245}, "sites": [["In", "1a", 0, 0, 0], ["Al", "3c", 0, 0.5, 0.5], ["Sb", "4e", 0.2582, 0.2582, 0.2582]], "relaxed_in": "r²SCAN+rVV10", "starting_structure": "an ordered model of a disordered alloy, made by putting other elements into a structure from the Materials Project or the Crystallography Open Database and relaxing it with the learned potential PET-OMat"}, "ground_state": {"method": "r²SCAN+rVV10", "program": "dft", "energy_above_hull_meV_per_atom": 6, "magnetic_order": "none"}, "notes_on_the_results": {"notes": ["The energy with no atom moved is rough, since it adds the gain by relaxing as found on the relaxation's coarser k-points.", "Relaxing moves the nearest atoms: 4 Sb by 0.28 Å inwards.", "It has no moment in this cell, where both spins share an odd number of electrons equally, though a lone vacancy would have at least one unpaired. The crystal's gap in r²SCAN+rVV10 is 1.18 eV, and the vacancy leaves 3.0 empty states about 0.1 eV above the valence band.", "The final run's finer k-points raised the vacancy's energy by 0.26 eV, which is included. A learned potential (PET-OMat) gave DFT its first guess, and found no other low minimum by pushing the atoms around this vacancy. From the undistorted crystal, DFT reached the same energy. Two further starting structures for DFT had a new bond between two of the vacancy's anions. Those gave no clearly lower form."]}, "run_times": {"this_property": ["The learned potential PET-OMat, relaxations of a supercell with a vacancy (63 atoms, 1 defect position): 27 s on 16 vCPUs (Intel Xeon).", "r²SCAN+rVV10 relaxation in a fixed cell, 5 runs (4 k-points): from 19 s (64 atoms, 4 steps) to 50 s (63 atoms, 8 steps) on 16 vCPUs (AMD EPYC), summing to 2.6 min.", "r²SCAN+rVV10 single point, 10 runs (63 atoms): from 14 s (4 k-points) to 48 s (4 k-points, spin-polarised) on 16 vCPUs (AMD EPYC), summing to 5.6 min.", "r²SCAN+rVV10 single point (8 atoms, 6×6×6 k-mesh): 9 s on 4 vCPUs (AMD EPYC).", "Together these used 2.3 vCPU-hours.", "Its runs, timed or not, include those on the perfect crystal, but not any shared ones behind its element's energy."]}}